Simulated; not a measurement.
{"formula": "ZnSnO3", "space_group": "R3c", "property": "point defect", "of": {"defect": "Sb on Sn's site"}, "method": {"name": "DD-RSH-CAM supercell at one k-point, with the atoms held where r²SCAN left them after a search in PBEsol, and corrected for its size", "program": "VASP 6.6.1, with our DFT code for the band gap and the permittivities, and pydefect 0.10.1 for the correction", "known_error": "Seventeen donors' levels were 0.19 eV from measured ones on average, but the six deeper than 0.1 eV were 0.4 off and the worst 1.7."}, "notes": ["Charges from +1 to −1 were calculated, in a supercell of 80 atoms whose images lie 10.5 Å apart. There, at one mean-value k-point, away from Γ, VASP relaxed nine defect structures with PBEsol, and then, with r²SCAN, the best at each charge that the defect held. A relaxation stops, often at its first step in the second functional, once it is predicted to gain under 4 meV more in the first or 8 meV in the second, and that gain is counted. One that runs out of steps may have up to 50 meV left. The size correction (after Kumagai and Oba) uses a static permittivity of 13 to 22 by axis.", "VASP then ran DD-RSH-CAM on three of the defect's structures and on the perfect cell, with the atoms held. Those are the states that were stable in r²SCAN or might become so, and the hybrid hasn't tested any other charge. The valence-band top is the perfect cell's highest level, moved by r²SCAN's step from its k-point to the true top, and the gap of 4.4 eV is DD-RSH-CAM's by our DFT code. These values leave out spin–orbit coupling, which hardly changes the ground state's gap. DD-RSH-CAM's share of exact exchange falls from 100% at short range to 23% at long range, which is the inverse of the crystal's electronic permittivity, and is half way between at 0.3 Å.", "Only the nearest neighbours are listed, so longer bonds may be left out.", "The remaining notes are on the crystal's structure and ground state.", "The gap of an oxide of Zn, Cd, In or tetravalent Sn in r²SCAN is often half the real one."], "caution": "Some of these results are doubtful; see the notes after them.", "values": {"host_band_gap_eV": 4.37, "stable_charges": [1, 0], "transition_levels": [{"charges": "+1/0", "above_valence_band_eV": 4.36, "below_conduction_band_eV": 0.01, "kind": "shallow donor"}]}, "structure": {"cell": {"a": 5.27, "c": 14.02}, "sites": [["Zn", "6a", 0, 0, 0], ["Sn", "6a", 0, 0, 0.2179], ["O", "18b", 0.0358, 0.3569, 0.2876]], "relaxed_in": "r²SCAN", "starting_structure": "a calculated one from the Materials Project"}, "ground_state": {"method": "r²SCAN", "program": "our DFT code", "energy_above_hull_meV_per_atom": 32, "magnetic_order": "none"}, "notes_on_the_results": {"notes": ["As the Fermi level rises through the gap, the defect's charge goes from +1 to 0. (+1/0) is shallow: no deeper state of its electron was found, and a hydrogen-like model with a calculated band mass of 0.23 free-electron masses binds it by roughly 0.013 eV. No negative state was found to be stable in the gap.", "Counting from the valence-band top, the study from r²SCAN's energies, in HSE06's gap of 3.1 eV, has (+1/0) shallow, about 0.013 eV from the conduction-band bottom by a hydrogen-like model.", "At a charge of +1, it has 6 O at 1.99 to 2.03 Å, where Sn had 6 O at 2.04 to 2.10 Å.", "In DD-RSH-CAM some of the charge is in a band at a charge of 0, so that state is left out.", "At a charge of −1 the extra electrons spread widely from each of the search's usual starting structures that settled in PBEsol, whose conduction band lies too low. So four distorted starting structures were relaxed again at a k-point where that band lies 0.81 eV higher. The lowest structure that kept those electrons localised was relaxed in r²SCAN at the usual k-point, and kept them there too.", "These further numbers aren't settled. A state at a charge of 0 isn't counted, since some of the charge is in a band. If it is counted, then by DD-RSH-CAM's own states, at +1, 0 and −1, (+1/0) lies 0.52 eV inside the conduction band. The energy of so spread an electron depends on the cell. At its one k-point, the perfect crystal's lowest empty level lies 1.14 eV above the conduction-band bottom, and the electron gains up to 0.43 eV by exchange with itself.", "A shallow level's depth isn't the hybrid's own, since the model takes its mass and permittivity from the study in r²SCAN. In our tests on nine oxides of Zn, Cd or main-group metals, DD-RSH-CAM's gap was always wider than the measured one, by 0.7 eV on average. So this gap may be too wide, and levels may lie nearer one edge or both than is given.", "The remaining notes are on the crystal's structure and ground state.", "Only estimates put some other structures of this formula higher, so one may still be lower. They rest partly on a stored DFT result in VASP's r²SCAN+rVV10, shifted by a fit to the scale of our DFT code's r²SCAN, and partly on a structure that a learned potential relaxed, and DFT didn't."]}, "run_times": {"this_property": ["Our DFT code, r²SCAN DFPT permittivity and Born charges with their ground state (10 atoms, 5×5×5 k-mesh, further k-points of its own for the field's response): 27 s on 4 vCPUs (AMD EPYC 9R45).", "Our DFT code, RPA@r²SCAN dielectric matrix at one q-point with its ground state (10 atoms, 4 k-points, 1,009 empty bands, 150 eV screening cutoff): 10 s on 16 vCPUs (AMD EPYC).", "Our DFT code, DD-RSH-CAM single point (10 atoms, 108 k-points): 27 s on 16 vCPUs (AMD EPYC).", "Our DFT code, r²SCAN single point (10 atoms, 108 k-points): 4 s on 4 vCPUs (AMD EPYC).", "Our DFT code, HSE06 single point (10 atoms, 108 k-points): 14 s on 16 vCPUs (Intel Xeon).", "Our DFT code, r²SCAN single point with band energies (10 atoms, 196 k-points, bands at 4 k-points): 5 s on 4 vCPUs (AMD EPYC).", "Our DFT code, r²SCAN DFPT Γ-point phonons, permittivity and Born charges with their ground state (10 atoms, 5×5×5 k-mesh, further k-points of its own for the field's response): 28 s on 16 vCPUs (AMD EPYC).", "pydefect, finite-size charge corrections, 15 runs: 2 to 3 s each on 4 vCPUs, summing to 33 s.", "Its runs, timed or not, include those on the perfect crystal, and the semilocal search for the defect's structures."]}}